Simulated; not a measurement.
{"formula": "Ba3PbF8", "space_group": "I4/mmm", "property": "electric field gradients and quadrupole couplings", "method": {"name": "r²SCAN", "program": "dft", "known_error": "In our tests on 74 crystals, 83 quadrupole couplings of various elements lay typically 10% from the measured ones, and within 25% four times in five, though small ones can be far off."}, "notes": ["The gradients are for atoms at rest. Vzz is the tensor's principal value of largest size. A coupling is the size of eQVzz/h, for the isotope's tabulated quadrupole moment Q (Stone, IAEA, INDC(NDS)-0833, 2021). A site's number counts its element's sites in the structure's order.", "Spin–orbit coupling is left out, which can move the gradients at and beside Pb. In our tests it moved some heavy elements' by next to nothing, and Bi's in Bi₂Se₃ by over half.", "We haven't compared a gradient at Pb with measurement, so the known error doesn't cover it.", "The remaining notes are on the crystal's structure and ground state.", "Without spin–orbit coupling, the gap in r²SCAN of a halide of Tl or Pb is typically about 10% too narrow.", "With spin–orbit coupling a gap in r²SCAN is usually too narrow, so it needn't be nearer the real one than the gap without."], "values": {"sites": {"Ba1": {"Vzz_1e21_V_per_m2": 4.17, "asymmetry": 0.0, "Vzz_axis": "along c", "isotope": "137Ba", "quadrupole_coupling_size_MHz": 23.8, "highest_NQR_line_MHz": 11.9}, "Ba2": {"Vzz_1e21_V_per_m2": -1.99, "asymmetry": 0.0, "Vzz_axis": "along c", "isotope": "137Ba", "quadrupole_coupling_size_MHz": 11.3, "highest_NQR_line_MHz": 5.67}, "Pb": {"Vzz_1e21_V_per_m2": -0.036, "asymmetry": 0.0}, "F": {"Vzz_1e21_V_per_m2": 1.86, "asymmetry": 0.08}}}, "structure": {"cell": {"a": 6.127, "c": 12.241}, "sites": [["Ba", "2a", 0, 0, 0], ["Ba", "4d", 0, 0.5, 0.25], ["Pb", "2b", 0, 0, 0.5], ["F", "16m", 0.2444, 0.2444, 0.3775]], "relaxed_in": "r²SCAN", "starting_structure": "a calculated one, made by putting other elements into a structure from the Materials Project or the Crystallography Open Database and relaxing it with the learned potential PET-OMat"}, "ground_state": {"method": "r²SCAN", "program": "dft", "energy_above_hull_meV_per_atom": 5, "magnetic_order": "none"}, "run_times": {"this_property": ["r²SCAN single point with electric field gradients (12 atoms, 200 k-points): 5 s on 4 vCPUs (AMD EPYC)."]}}